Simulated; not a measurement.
{"formula": "Na2CuMgBr5", "space_group": "Cmc2_1", "property": "refractive index and optical absorption", "method": {"name": "r²SCAN+rVV10 by independent particles, moved to HSE06's gap, without excitons, local fields, phonons or spin–orbit coupling", "program": "dft", "known_error": "In our tests on 54 crystals with direct gaps over 1.2 eV, it missed the refractive index measured below the gap by 3% on average, while Abbe numbers were about a quarter too high, and absorption near the edge was often only half the measured."}, "notes": ["The onsets share the error of HSE06's gap. In our tests on 80 compounds of Cu or Ag, HSE06 missed the measured gap by 0.35 eV on average, and was usually too narrow.", "The remaining notes are on the crystal's structure and ground state.", "r²SCAN binds monovalent Cu in halides too weakly against divalent Cu and the metal, by 0.3 to 0.5 eV for each Cu atom in our tests against measurement. So it makes the real CuCl, CuBr and CuI unstable, and halides with less Cu too stable.", "r²SCAN+rVV10 puts Cu's and Ag's filled d levels too high, so such a compound's gap is typically 1 to 2 eV too narrow, and can close."], "structure": {"cell": {"a": 3.95, "b": 17.254, "c": 13.154}, "sites": [["Na", "4a", 0, 0.0966, 0], ["Na", "4a", 0, 0.1233, 0.3381], ["Cu", "4a", 0, 0.4423, 0.2353], ["Mg", "4a", 0, 0.2137, 0.6379], ["Br", "4a", 0, 0.0591, 0.6289], ["Br", "4a", 0, 0.2794, 0.9979], ["Br", "4a", 0, 0.2947, 0.2783], ["Br", "4a", 0, 0.3649, 0.6589], ["Br", "4a", 0, 0.4978, 0.8965]], "relaxed_in": "r²SCAN+rVV10", "starting_structure": "a calculated one from the Alexandria database"}, "values": {"refractive_index_at_long_wavelengths": 1.82, "electronic_permittivity": 3.31, "refractive_index_at_589_nm": 1.85, "refractive_index_at_589_nm_by_polarisation": {"along a": 1.86, "along b": 1.85, "along c": 1.85}, "birefringence_at_long_wavelengths": 0.004, "birefringence_at_589_nm": 0.006, "abbe_number": 32, "onset_of_direct_absorption_at_1_per_μm_eV": 3.87, "onset_above_band_gap_eV": 0.52, "onset_of_direct_absorption_at_10_per_μm_eV": 5.47, "direct_absorption_at_589_nm_per_μm": 0, "efficiency_of_an_ideal_solar_cell_0.5_μm_thick_by_direct_absorption_percent": 0.8}, "ground_state": {"method": "r²SCAN+rVV10", "program": "dft", "energy_above_hull_meV_per_atom": 43, "magnetic_order": "none"}, "notes_on_the_results": {"notes": ["Every transition is moved up by 1.12 eV, which makes the least direct gap 3.36 eV, as in HSE06. That is also its band gap.", "The transition across r²SCAN+rVV10's least direct gap, at Γ, is weak: its Kane energy 2|p|²/m is 0.36 eV, as a mean over polarisations (1.1 along a, 0.00 along b and 0.00 along c). The first transition at that point whose mean Kane energy is 1 eV or more lies 2.04 eV higher.", "Direct absorption that is under 1 per μm, but can still matter in a thick piece, begins at the least direct gap of 3.36 eV.", "Some polarisation reaches 1 per μm at 3.45 eV, and at 4.22 eV all of them do, a spread of 0.76 eV. By axis, it is first reached at 3.45 eV along a, 4.22 eV along b and 3.71 eV along c.", "Up to 10 eV, the mean ε₂, smoothed by 0.1 eV, has a peak of 6.1 at 9.1 eV."]}, "run_times": {"this_property": ["HSE06 single point with band energies (18 atoms, 24 k-points, bands at 2 k-points): 58 s on 16 vCPUs (Intel Xeon).", "r²SCAN+rVV10 single point with independent-particle optics (18 atoms, 81 k-points, 164 bands, k·p interpolation between the k-points): 82 s on 16 vCPUs (Intel Xeon).", "r²SCAN+rVV10 single point with independent-particle optics (18 atoms, 81 k-points, 1 k-point for the optics, 32 empty bands): 41 s on 16 vCPUs (Intel Xeon).", "Together these used 48 vCPU-minutes."]}}